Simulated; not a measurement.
{"formula": "InGaAlSb3", "space_group": "Imm2", "property": "surface energy and band edges", "of": {"face": "(0 0 1)", "terminations": ["half a plane of In, with Sb at 1.72 Å and Al at 3.21 Å beneath it as cut", "half a plane of In, with Sb at 1.70 Å and Ga at 3.19 Å beneath it as cut"]}, "method": {"name": "r²SCAN+rVV10 on a slab, with HSE06 for the band edges that are marked so", "program": "dft", "known_error": "In our tests on ten faces, ionisation energies were on average 0.4 eV off in HSE06 and 0.8 in r²SCAN, and up to 1.1 and 1.7 too low (MgO), and seven faces' affinities 0.3 and 0.4 eV off on average, and up to 0.9 and 1.2; the surface energy is untested."}, "notes": ["The band edges are the crystal's own, and leave out the face's states in the gap, which either side may hold.", "The cut leaves half of one plane on each side, and a face that ends in a whole plane can have very different values.", "The cut breaks 10.2 In–Sb (2.79 to 2.80 Å) bonds per nm², for the two new faces together.", "The slab's two sides differ, so its energy and stress are their means, and any pair of numbers is in the order of the terminations.", "The slab is bare and stoichiometric. A learned potential (PET-OMat) chose its cut and starting positions, from which r²SCAN+rVV10 relaxed it, with its middle held. A reconstruction may have been missed.", "The remaining notes are on the crystal's structure and ground state.", "Without spin–orbit coupling, a narrow gap in r²SCAN+rVV10 of a compound of Sb, Te, Hg or Tl can be too wide as well as too narrow.", "With spin–orbit coupling a gap in r²SCAN+rVV10 is usually too narrow, so it needn't be nearer the real one than the gap without."], "caution": "Some of these results are doubtful; see the notes after them.", "values": {"mean_surface_energy_J_per_m2": 0.79, "ionisation_energy_eV": [4.4, 4.39], "electron_affinity_eV": [3.76, 3.76], "ionisation_energy_hse06_eV": [4.51, 4.5], "electron_affinity_hse06_eV": [3.56, 3.55], "empty_surface_states_below_conduction_bottom_eV": 0.33, "mean_tensile_surface_stress_averaged_over_directions_N_per_m": 0.5, "outer_atoms_move_out_from_slab_middle_A": [{"In": -1.4}, {"In": -1.32}]}, "structure": {"cell": {"a": 4.417, "b": 4.424, "c": 18.834}, "sites": [["In", "2a", 0, 0, 0], ["Ga", "2a", 0, 0, 0.3305], ["Al", "2a", 0, 0, 0.6705], ["Sb", "2b", 0, 0.5, 0.2509], ["Sb", "2b", 0, 0.5, 0.5911], ["Sb", "2b", 0, 0.5, 0.9095]], "relaxed_in": "r²SCAN+rVV10", "starting_structure": "a calculated one from the Materials Project", "slab": {"atoms": 36, "thickness_A": 28.3, "surface_cell": {"a": 6.25, "b": 6.25, "gamma": 90.1}}}, "ground_state": {"method": "r²SCAN+rVV10", "program": "dft", "energy_above_hull_meV_per_atom": 13, "magnetic_order": "none"}, "notes_on_the_results": {"notes": ["Relaxing moves In atoms by up to 1.4 Å, so the values are of a face that has rearranged, and may no longer end as it was cut.", "The values leave out spin–orbit coupling, which takes the crystal's gap from 0.63 to 0.43 eV, and can move both band edges.", "Another cut of this face gives 0.9 J/m², as the mean of its two sides."]}, "run_times": {"this_property": ["The learned potential PET-OMat, first guess at the structure, which DFT may not use (6 atoms): 8 s on 4 vCPUs (AMD EPYC).", "The learned potential PET-OMat, screening and relaxations of candidate slabs, 5 runs (at most 128 atoms): from 24 s (1 face) to 2.6 min (15 faces) on 16 vCPUs, summing to 5.3 min.", "r²SCAN+rVV10 relaxation in a fixed cell, 7 runs (cell with vacuum): from 23 s (24 atoms, 16 k-points, 4 steps) to 1.9 min (36 atoms, 45 k-points, 6 steps) on 16 vCPUs (AMD EPYC), summing to 7.9 min.", "r²SCAN+rVV10 single point, 25 runs: from 12 s (12 atoms, 100 k-points) to 3.0 min (36 atoms, 78 k-points, cell with vacuum) on 16 vCPUs (AMD EPYC), summing to 29 min.", "r²SCAN+rVV10 single point, 5 runs: from 17 s (6 atoms, 168 k-points) to 28 s (30 atoms, 4 k-points, cell with vacuum) on 4 vCPUs (AMD EPYC), summing to 1.9 min.", "r²SCAN+rVV10 single point with band energies, 2 runs (cell with vacuum): 56 s (36 atoms, 25 k-points, bands at 20 k-points) and 2.4 min (48 atoms, 14 k-points, bands at 15 k-points) on 16 vCPUs (AMD EPYC).", "r²SCAN+rVV10 single point with band energies, 2 runs (6 atoms, bands at 1 k-point): 13 s (72 k-points) and 15 s (147 k-points) on 4 vCPUs (AMD EPYC).", "HSE06 single point with band energies (6 atoms, 72 k-points, bands at 2 k-points): 33 s on 16 vCPUs (Intel Xeon).", "HSE06 single point, 3 runs (cell with vacuum): from 8.6 min (24 atoms, 9 k-points) to 22 min (30 atoms, 4 k-points) on 16 vCPUs (AMD EPYC), summing to 47 min.", "Together these used 25 vCPU-hours.", "These runs were for 7 cuts of its faces together."]}}